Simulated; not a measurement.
{"formula": "Sr2NiGa", "space_group": "R3m", "property": "one free layer's structure and bands, and the energy to peel it off the crystal", "method": {"name": "r²SCAN+rVV10", "program": "dft", "known_error": "Layers with moments or a Hubbard U are all but untested against measurement, and in our tests of r²SCAN+rVV10 on others its exfoliation energies lay within the wide scatter of measurements for three crystals and 35% under the one measurement for a fourth, and of gapless layers only graphene has been compared, whose work function it put 0.3 eV too low."}, "notes": ["Those differ slightly, which adds to the error of any difference between the runs, and can by itself fail a check.", "Energies are for each Å² that the layer has in the crystal.", "The layer's values leave out spin–orbit coupling.", "r²SCAN can give a metal moments that the real one lacks, so the layer's may be false, and so may the bands that it has with them.", "The layer was relaxed with about 14 Å of vacuum between its images, keeping its symmetry, and wasn't tested for distortions or unstable vibrations. Its cell is converged to about 0.3% by its stress, with any steps made between relaxations in fixed cells.", "The space group and the ground state are the bulk crystal's, as are the sizes of the errors in the later notes, though their warnings about the method hold for the layer too."], "caution": "Some of these results are doubtful; see the notes after them.", "values": {"exfoliation_energy_meV_per_Å2": 43.4, "exfoliation_energy_meV_per_atom": 167, "layer_band_gap_eV": 0.0, "layer_states_at_fermi_level_per_eV_per_atom": 0.9, "layer_work_function_eV": 2.84, "layer_magnetic_order": "ferromagnetic", "layer_net_moment_μB_per_formula_unit": 0.39, "layer_thickness_between_outermost_nuclei_Å": 3.93, "layer_strain_when_freed_percent": 1.8, "layer_spacing_in_the_crystal_Å": 8.13, "shortest_contact_between_layers_Å": 4.65}, "structure": {"free_layer": {"layer_group_in_its_standard_setting": "p-6m2", "cell": {"a": 4.296, "b": 4.296, "gamma": 120.0}, "columns": ["element", "x", "y", "height_Å", "moment_within_its_sphere_μB"], "atoms": [["Sr", 0.0, 0.0, -1.963, 0.01], ["Sr", 0.0, 0.0, 1.963, 0.01], ["Ni", 0.3333, 0.6667, 0.0, 0.22], ["Ga", 0.6667, 0.3333, 0.0, 0.02]], "relaxed_in": "r²SCAN+rVV10"}, "bulk_crystal": {"cell": {"a": 4.221, "c": 24.39}, "sites": [["Sr", "3a", 0, 0, 0], ["Sr", "3a", 0, 0, 0.1708], ["Ni", "3a", 0, 0, 0.4186], ["Ga", "3a", 0, 0, 0.7521]], "relaxed_in": "r²SCAN+rVV10", "starting_structure": "a calculated one from the Alexandria database"}}, "ground_state": {"method": "r²SCAN+rVV10", "program": "dft", "energy_above_hull_meV_per_atom": 28, "magnetic_order": "none"}, "notes_on_the_results": {"notes": ["Unlike the crystal, the free layer has moments, from a start with parallel spins, which alone was tried.", "The shortest contact between the crystal's layers is Sr–Sr, which may be partly a chemical bond, unlike those in the van der Waals crystals of our tests."]}, "run_times": {"this_property": ["r²SCAN+rVV10 single point (4 atoms, 1,352 k-points): 48 s on 4 vCPUs (AMD EPYC).", "r²SCAN+rVV10 single point (4 atoms, 1,352 k-points): 29 s on 16 vCPUs (AMD EPYC).", "r²SCAN+rVV10 single point, 3 runs (4 atoms, 169 k-points, cell with vacuum): from 21 s to 68 s (spin-polarised) on 4 vCPUs (AMD EPYC), summing to 2.2 min.", "r²SCAN+rVV10 relaxation in a fixed cell, 3 runs (4 atoms, 169 k-points, spin-polarised, cell with vacuum): from 52 s (3 steps) to 68 s (4 steps) on 16 vCPUs (AMD EPYC), summing to 2.9 min.", "r²SCAN+rVV10 single point with band energies (4 atoms, 169 k-points, bands at 90 k-points, spin-polarised, cell with vacuum): 38 s on 16 vCPUs (AMD EPYC).", "Together these used 77 vCPU-minutes."]}}